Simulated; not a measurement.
{"formula": "Sc2Rh3Sn2", "space_group": "R3m", "property": "relaxed structure and formation energy", "method": {"name": "r²SCAN", "program": "dft", "known_error": "On alloys and other crystals with few anions or none in our tests, it missed measured formation enthalpies by 0.05 eV per atom and volumes by 1.5% on average. Its competing phases and elements may have used any of our builds. Put on one zero, their energies agreed within 0.13 meV per atom in nine of ten, but about one magnetic run in fifty ended in another state."}, "notes": ["A learned potential took the relaxation's first steps, and DFT finished it. No distortion of lower symmetry was looked for, except any that an order of spins or orbitals brings, so the crystal may be unstable against one.", "The values with spin–orbit coupling rest on a further run, with no atom moved. All the others leave it out.", "The hull is built from a list of measured and predicted phases of these elements, in the same method. Most of those were relaxed by a learned potential and then loosely by DFT, which in a few left the potential's cell as it was.", "In our tests the cohesive energies of 22 transition metals missed by 0.4 eV per atom on average, and a compound carries its elements' errors in proportion.", "The states at the Fermi level are averaged over about 0.1 eV.", "A label such as Sc1 counts that element's sites, in the structure's order.", "The formation energy is relative to hcp Sc (ferromagnetic in r²SCAN, unlike the real metal; the moments lower that metal by about 40 meV per Sc atom), fcc Rh and grey Sn.", "Our list of phases has no other structure of this formula, so none was compared.", "r²SCAN puts grey tin, the reference for Sn, about 0.1 eV per atom too far below white tin, the metal (against the real difference in Mehl et al., arXiv:2010.07168). So a metal's formation energy can be about 0.1 eV too high for each Sn atom, as our fit to measured intermetallics also finds, with a wide scatter. That changes its energy above the hull only where elemental Sn is a competing phase."], "values": {"formation_energy_eV_per_atom": -0.962, "energy_above_hull_meV_per_atom": 0, "cohesive_energy_eV_per_atom": 5.38, "band_gap_eV": 0.0, "states_at_fermi_level_per_eV_per_atom": 0.34, "unenhanced_sommerfeld_coefficient_mJ_per_K2_per_mol_of_atoms": 0.79, "density_g_per_cm3": 8.29, "volume_Å3_per_atom": 18.19, "magnetic_order": "none", "formation_energy_with_spin_orbit_eV_per_atom": -0.958, "band_gap_with_spin_orbit_eV": 0.0, "states_at_fermi_level_with_spin_orbit_per_eV_per_atom": 0.34, "dimensions_of_bonding": 3, "is_polar": true, "nearest_neighbours_Å": {"Sc–Rh": 2.69, "Rh–Sn": 2.7}, "neighbours": {"Sc1": "5 Rh (1 at 2.72, 1 at 2.80 and 3 at 2.81 Å) and 6 Sn (3 at 3.09 and 3 at 3.17 Å)", "Sc2": "7 Rh (3 at 2.69, 1 at 2.77 and 3 at 2.80 Å) and 6 Sn (3 at 3.13 and 3 at 3.29 Å)", "Rh1": "4 Sc (3 at 2.69 and 1 at 2.72 Å), 4 Sn (1 at 2.74 and 3 at 2.80 Å) and 3 Rh at 3.13 Å", "Rh2": "4 Sn (3 at 2.70 and 1 at 2.76 Å), 4 Sc (1 at 2.77 and 3 at 2.81 Å) and 3 Rh at 3.11 Å", "Rh3": "4 Sn (3 at 2.77 and 1 at 2.81 Å), 4 Sc at 2.80 Å and 6 Rh (3 at 3.11 and 3 at 3.13 Å)", "Sn1": "7 Rh (3 at 2.70, 1 at 2.74 and 3 at 2.77 Å) and 6 Sc (3 at 3.17 and 3 at 3.29 Å)", "Sn2": "5 Rh (1 at 2.76, 3 at 2.80 and 1 at 2.81 Å) and 6 Sc (3 at 3.09 and 3 at 3.13 Å)"}, "lowest_mixture_of_other_formulas": [{"formula": "ScRh2Sn", "space_group": "I4/mmm", "share_of_atoms": 0.571, "formation_energy_eV_per_atom": -0.942, "structure_is_from": "OQMD"}, {"formula": "ScRhSn", "space_group": "P-62m", "share_of_atoms": 0.429, "formation_energy_eV_per_atom": -0.903, "structure_is_by_analogy": true}], "energy_above_that_mixture_meV_per_atom": -37}, "structure": {"cell": {"a": 4.493, "c": 21.848}, "sites": [["Sc", "3a", 0, 0, 0], ["Sc", "3a", 0, 0, 0.4904], ["Rh", "3a", 0, 0, 0.1246], ["Rh", "3a", 0, 0, 0.617], ["Rh", "3a", 0, 0, 0.8718], ["Sn", "3a", 0, 0, 0.25], ["Sn", "3a", 0, 0, 0.7434]], "relaxed_in": "r²SCAN", "before_relaxation": {"source": "a guess, made by putting other elements into another crystal's structure, and relaxing or resizing it with learned potentials", "space_group": "R3m", "cell": {"a": 4.51, "c": 21.809}, "sites": [["Sc", "3a", 0, 0, 0], ["Sc", "3a", 0, 0, 0.491], ["Rh", "3a", 0, 0, 0.1246], ["Rh", "3a", 0, 0, 0.6182], ["Rh", "3a", 0, 0, 0.8714], ["Sn", "3a", 0, 0, 0.2513], ["Sn", "3a", 0, 0, 0.7433]]}}, "notes_on_the_results": {"notes": ["The relaxed crystal is itself among the listed phases, one built by analogy with a form of Ti₂Co₃Sn₂.", "No lower state came from starting with parallel spins."]}, "run_times": {"relaxation_and_ground_state": ["The learned potential PET-MAD, first guess at the structure, which DFT may not use (7 atoms): 9 s on 4 vCPUs (AMD EPYC).", "r²SCAN single point, 5 runs (7 atoms): from 8 s (256 k-points, light settings) to 20 s (864 k-points) on 4 vCPUs (AMD EPYC), summing to 65 s.", "r²SCAN relaxation (7 atoms, 320 k-points, 5 steps): 20 s on 4 vCPUs (AMD EPYC).", "r²SCAN single point with band energies (7 atoms, 392 k-points, bands at 180 k-points): 25 s on 4 vCPUs (AMD EPYC).", "r²SCAN single point with density of states (7 atoms, 196 k-points, 1,568-point k-mesh for the density of states): 18 s on 4 vCPUs (AMD EPYC).", "r²SCAN+SOC single point with density of states (7 atoms, 196 k-points, 1,568-point k-mesh for the density of states): 23 s on 16 vCPUs (AMD EPYC).", "Together these used 15 vCPU-minutes."]}}